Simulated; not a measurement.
{"conductor": "NiAl (CsCl type)", "boundary": "Σ9 (111)/(-1-15)[1-10] asymmetric tilt boundary", "disorientation_deg": 38.9, "series": ["The resistance of grain boundaries in NiAl (CsCl type): the misorientation of the (114) twin, on other planes through [1-10]", "The resistance of the Σ9 (111)/(-1-15)[1-10] asymmetric tilt boundary in cubic conductors"], "method": "Landauer transmission at zero bias between two semi-infinite perfect crystals, from plane-wave PAW DFT in our DFT code, in r²SCAN, PBEsol and LAK (the meta-GGA of Lebeda, Aschebrock and Kümmel), all on one structure. The junction's potential comes from a slab of 182 atoms, with about 15 Å or more of each crystal, k-points that span 38 Å or more, a Gaussian smearing of 0.1 eV and no search for lower electronic states. The program then solved that slab again with Fermi–Dirac occupations at 300 K, on k-points that it chose for an error of 1% in the resistance (155 inequivalent ones in r²SCAN, where the table of runs counts the first run's). Each crystal's potential comes from a bulk run of its own. The plane waves fade out smoothly around 480 eV in r²SCAN, 360 eV in PBEsol and 570 eV in LAK. The conductance per area, G, is averaged over the electrons' energies at 300 K, with the atoms at rest, and is summed over 258 inequivalent k-points in r²SCAN, which the program refined. With G₁ and G₂ the perfect crystals' ballistic conductances, the specific resistance is 1/G − (1/G₁ + 1/G₂)/2, a formula that takes the arriving electrons' directions to be randomised. 1 fΩ m² is 10⁻¹⁵ Ω m².", "structure_found_by": "The clean boundary is flat, ordered and at 0 K. 798 trials on interatomic potentials, ranked by the learned potential PET-MAD, proposed its forms, at the crystal's own composition. r²SCAN relaxed the best in a periodic bicrystal, whose boundaries are about 14 Å apart, and this is the lowest that ended soundly, or the simplest that ties with it. It was then set between two perfect crystals at r²SCAN's lattice, which were held at the offset of that bicrystal's grains, and r²SCAN relaxed the 21 Å between them again, in a slab with about 7 Å or more of each.", "tests": "On 15 ordered grain boundaries in 11 conductors, 25 Å of each crystal in the slab changed the resistance by at most 0.5%. Relaxing a region about 10 Å thicker around each of those boundaries changed its resistance by at most 2%. As a second code, SIESTA with TBtrans repeated 200 of our smaller ordered boundaries in PBEsol, on the same structures and by the same formula. Of those, 95 had a guest, and 183 were drawn at random. It gave no result on 2 more. Our DFT code's whole resistance differed from SIESTA's by a median 1.3%, and by at most 20%.", "lab_check": "We found no usable measurement of the resistance of a boundary or fault in such a compound. On elemental metals' clean boundaries this method missed its lab check, as in earlier studies, since real polycrystals resisted up to several times as much.", "results": {"r²SCAN": {"specific_resistance_fOhm_m2": 0.906, "conductance_per_fOhm_m2": 0.534, "perfect_crystal's_ballistic_conductance_per_fOhm_m2": {"lower grain": 1.08, "upper grain": 0.992}, "percent_of_channels_reflected": {"lower grain": 50.6, "upper grain": 46.2}, "percent_that_must_reflect_for_want_of_a_channel_at_the_same_wavevector_of_this_cell": {"lower grain": 15.0, "upper grain": 8.0}, "program's_estimate_of_the_k_sum's_error_in_the_conductance_percent": 0.8}, "PBEsol": {"specific_resistance_fOhm_m2": 0.868, "conductance_per_fOhm_m2": 0.5463, "perfect_crystal's_ballistic_conductance_per_fOhm_m2": {"lower grain": 1.08, "upper grain": 0.998}, "percent_of_channels_reflected": {"lower grain": 49.6, "upper grain": 45.3}, "percent_that_must_reflect_for_want_of_a_channel_at_the_same_wavevector_of_this_cell": {"lower grain": 15.0, "upper grain": 8.0}, "program's_estimate_of_the_k_sum's_error_in_the_conductance_percent": 0.7}, "LAK": {"specific_resistance_fOhm_m2": 0.957, "conductance_per_fOhm_m2": 0.5192, "perfect_crystal's_ballistic_conductance_per_fOhm_m2": {"lower grain": 1.08, "upper grain": 0.99}, "percent_of_channels_reflected": {"lower grain": 51.9, "upper grain": 47.6}, "percent_that_must_reflect_for_want_of_a_channel_at_the_same_wavevector_of_this_cell": {"lower grain": 16.0, "upper grain": 8.0}, "program's_estimate_of_the_k_sum's_error_in_the_conductance_percent": 0.8}}, "range_across_methods_as_percent_of_their_mean": 9.8, "resistivity_that_one_such_boundary_across_a_line_every_10_nm_would_add_uOhm_cm": {"r²SCAN": 9.06, "PBEsol": 8.68, "LAK": 9.57}, "copper_calculated_likewise": {"boundary": "Σ5 (210)[001] symmetric tilt boundary", "specific_resistance_fOhm_m2": {"r²SCAN": 0.142, "PBEsol": 0.14, "LAK": 0.146}, "this_boundary's_over_that": {"r²SCAN": 6.4, "PBEsol": 6.2, "LAK": 6.6}}, "the_boundary": {"about": "In r²SCAN, for the clean boundary in the periodic bicrystal. A bond joins unlike atoms within 3.1 Å. An atom is disturbed if its neighbours lie, as a root mean square, over a tenth of the shortest bond from their places in either grain.", "lattice_constants_A": [2.864, 2.864, 2.864], "energy_J_m2": 1.088, "excess_volume_A3_per_A2": 0.34, "repeat's_area_A2": 42.6, "the_boundary's_plane_is": "no mirror or glide plane", "disturbed_atoms_per_nm2": 42.2, "net_bonds_missing_per_nm2": 16.4, "shortest_distances_A": {"bicrystal": {"Al–Al": 2.62, "Al–Ni": 2.25, "Ni–Ni": 2.41}, "bulk": {"Al–Al": 2.86, "Al–Ni": 2.48, "Ni–Ni": 2.86}}}, "its_electrons": {"method": "r²SCAN", "percent_reflected_at_0.15_eV_below_the_Fermi_level_at_it_and_0.15_eV_above": [48, 49, 49]}, "structure": {"repeat_in_the_plane_A": [[4.05, 0.0, 0.0], [2.025, 10.5221, 0.0]], "lower_crystal": {"fills_the_heights_below_A": 2.578, "vectors_A": [[-2.025, 3.5074, 0.0], [-4.05, 0.0, 0.0], [-2.025, 1.1691, 1.6534]], "atoms_A": [["Ni", 3.037, 5.261, 6.298], ["Al", 3.037, 5.261, 8.778]]}, "atoms_between_A": [["Ni", 3.037, 2.922, 3.015], ["Ni", 5.062, 6.431, 3.003], ["Ni", 3.037, 9.943, 3.001], ["Al", 1.012, 1.757, 3.821], ["Al", 3.037, 5.258, 3.815], ["Al", 5.062, 8.772, 3.806], ["Ni", 1.012, 4.09, 4.661], ["Ni", 3.037, 7.603, 4.635], ["Ni", 3.037, 0.588, 4.651], ["Al", 3.037, 2.92, 5.494], ["Al", 5.062, 6.43, 5.464], ["Al", 3.037, 9.944, 5.461], ["Ni", 5.062, 8.778, 6.273], ["Ni", 3.037, 5.256, 6.294], ["Ni", 1.012, 1.749, 6.309], ["Al", 3.037, 7.604, 7.105], ["Al", 1.012, 4.086, 7.156], ["Al", 3.037, 0.595, 7.156], ["Ni", 5.062, 6.44, 7.906], ["Ni", 3.037, 9.945, 7.899], ["Ni", 3.037, 2.921, 7.979], ["Al", 5.062, 8.788, 8.757], ["Al", 3.037, 5.254, 8.775], ["Al", 1.012, 1.757, 8.805], ["Ni", 3.037, 7.607, 9.562], ["Ni", 1.012, 4.089, 9.674], ["Ni", 3.037, 0.605, 9.7], ["Al", 3.037, 9.943, 10.325], ["Al", 5.062, 6.441, 10.339], ["Al", 3.037, 2.915, 10.482], ["Ni", 3.037, 5.242, 11.275], ["Ni", 5.062, 8.817, 11.279], ["Ni", 1.012, 1.714, 11.284], ["Al", 3.037, 7.604, 12.036], ["Al", 1.012, 4.057, 12.239], ["Al", 3.037, 0.658, 12.366], ["Ni", 3.037, 9.865, 12.642], ["Ni", 5.062, 6.458, 12.658], ["Ni", 3.037, 3.044, 12.913], ["Al", 3.037, 5.442, 13.718], ["Ni", 1.012, 1.853, 13.757], ["Al", 5.062, 8.584, 13.857], ["Al", 3.037, 10.291, 14.853], ["Ni", 5.062, 6.105, 15.035], ["Al", 3.037, 1.769, 15.11], ["Ni", 3.037, 7.899, 15.351], ["Al", 1.012, 3.713, 15.438], ["Ni", 5.062, 9.826, 16.088], ["Al", 3.037, 5.609, 16.334], ["Ni", 1.012, 1.462, 16.507], ["Al", 5.062, 7.575, 16.864], ["Ni", 3.037, 3.274, 17.116], ["Al", 3.037, 9.504, 17.417], ["Ni", 1.012, 5.178, 17.59], ["Al", 3.037, 0.95, 17.91], ["Ni", 3.037, 7.173, 18.246], ["Al", 1.012, 2.893, 18.476], ["Ni", 5.062, 9.13, 18.767], ["Al", 3.037, 4.827, 19.032], ["Ni", 1.012, 0.572, 19.299], ["Al", 5.062, 6.772, 19.585], ["Ni", 3.037, 2.49, 19.876], ["Al", 3.037, 8.743, 20.148], ["Ni", 1.012, 4.443, 20.396], ["Al", 3.037, 0.16, 20.69], ["Ni", 3.037, 6.389, 20.961], ["Al", 1.012, 2.104, 21.242], ["Ni", 5.062, 8.346, 21.508], ["Al", 3.037, 4.059, 21.79], ["Ni", 3.037, 10.286, 22.092], ["Al", 5.062, 6.002, 22.338], ["Ni", 3.037, 1.72, 22.617], ["Al", 3.037, 7.947, 22.888], ["Ni", 1.012, 3.664, 23.172]], "upper_crystal": {"fills_the_heights_above_A": 23.306, "vectors_A": [[-4.05, 0.0, 0.0], [2.025, -10.5221, 0.0], [-2.025, 1.9485, 0.5511]], "atoms_A": [["Ni", 1.012, 0.548, 19.311], ["Al", 1.012, -1.791, 20.137]]}}, "run_times": ["r²SCAN relaxation between two leads, in our DFT code (123 atoms): 13 s on one H200.", "r²SCAN transmission in our DFT code (182 atoms): 305 s on one H200.", "PBEsol transmission in our DFT code (182 atoms): 201 s on one H200.", "LAK transmission in our DFT code (182 atoms): 414 s on one H200."]}